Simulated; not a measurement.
{"property": "core-level binding energies and their shifts (XPS)", "surface": "fluorinated monoclinic HfO₂(-111), with 18.3 F per nm²", "species": "Ta(NMe2)5 (pentakis(dimethylamido)tantalum), adsorbed whole. 2 of its N are each bonded to 1 Hf of the surface. Within the slab 2 Hf–O and 5 Hf–F bonds opened and 1 Hf–O and 2 Hf–F bonds formed.", "structure_from": "r²SCAN+rVV10 in our DFT code relaxed it, after a search with a learned potential. It's the lowest structure found in which the adsorbate stays whole, and its reactions, which may lead lower, weren't searched for. In that functional it lies at -1.90 eV from the clean slab and the free adsorbate.", "series": ["Core levels after adsorption of compounds of Ta on fluorinated monoclinic HfO₂(-111), with 18.3 F per nm², changing the ligands", "Core levels after adsorption of Ta(NMe2)5 on fluorinated crystalline oxides, changing the oxide", "Core levels after adsorption of Ta(NMe2)5 on monoclinic HfO₂(-111), changing how the surface is ended"], "slab": "The slab was cut from the bulk crystal, with 3 trilayers, of which the lowest is held. Some of the top layer's O were each exchanged for two F, at places that were sought with the learned potential PET-MAD and ranked in r²SCAN+rVV10. That layer is an oxyfluoride, with about a quarter of the F below the surface. Its back has the same ending, which is held too. Here its cell has 48 F, 36 Hf, 48 O, Ta, 10 C, 5 N and 30 H in all, on 1.31 nm², which makes 0.76 of the added species per nm². The clean face is metastable, as a rearranged form of a slab of 132 atoms lies about 2.0 eV lower in r²SCAN+rVV10.", "definition": "A binding energy is the energy that takes one electron out of that atom's core shell, with the other electrons relaxed and the nuclei held, as in the main line of an X-ray photoelectron spectrum (XPS). It counts from the clean face's vacuum level, with the substrate's own lines held where they are on the clean face, as spectra are aligned in practice. A measured spectrum counts from the sample's Fermi level, and so lies several eV lower, so it's the distances between the lines here, the substrate's included, that compare with one. A shift is this line less the other, so that a positive one is a higher binding energy. Its initial-state part is the change in the depth of the shell's Kohn–Sham level without a hole, and its final-state part is the rest, which is negative where the hole is better screened. Satellites, multiplets and vibrations are left out.", "method": "Plane-wave PAW DFT in VASP 6.6.1, in r²SCAN, HSE06 and PBEsol, all on that one structure, with a cutoff of 450 eV, real-space projectors, Gaussian smearing of 0.05 eV, the Γ point, and the Coulomb kernel cut off across the vacuum. The PAW files are F, Hf_sv_GW, O, Ta_pv, C, N_GW and H. Each energy is the difference of two self-consistent total energies, with and without the hole (ΔSCF). The hole is spherical and has no spin, and the rest of the core is frozen. The runs have no spin. The electron leaves the slab. Our own classical correction turns the thin slab, with a hole in every cell, into a thick solid with one hole. It treats the hole as a charge in a layered dielectric (after Komsa and Pasquarello, Phys. Rev. Lett. 110, 095505, 2013), whose permittivity is the slab's own answer to a field in r²SCAN. With a hole the bands' fillings are held, with few or no empty bands, so VASP's warnings of too few bands and of their order are expected. The energy is minimised until a step gains under 3 meV, or for at most 16 steps (twice, if those still gain over 30), in PBEsol from the ground state's orbitals, and then in each other functional from the last one's. That aims at the state which grows out of the ground state, though where the hole pulls an empty level down, electrons can drift into it. Charges are Bader's, from critic2, and count the hole's own. They're only a rough guide to a shift, since a hole makes its atom's basin swell, and the border between two atoms of one element moves easily. So a species' gain of Bader electrons overstates what the hole draws from the slab, most of all where its atom is bonded to the surface. A bond here is a distance within about 0.4 Å of the sum of two covalent radii.", "scale": "The calculation gives only differences, so each functional is made to match one measured line of each element, which no shift depends on: Ta 4f7/2 at 21.6 eV from the Fermi level in tantalum (as given by the X-Ray Data Booklet), with HSE06 made to match r²SCAN on TaCl5 gas instead; N 1s at 405.52 eV in NH3 gas (as given by Jana and Herbert, 2023); C 1s at 290.84 eV in CH4 gas (as given by Wang and Chong, 2025); Hf 4f7/2 at 14.2 eV from the Fermi level in hafnium (as given by the X-Ray Data Booklet), with HSE06 made to match r²SCAN on HfCl4 gas instead; O 1s at 539.9 eV in H2O gas (as given by Ozaki et al., 2016); F 1s at 694.31 eV in HF gas (as given by Beach, 1985). ", "known_errors": "Our lab check was on OH, water and small molecules on oxides, half of them on TiO₂. r²SCAN missed 14 measured shifts between two lines of one element in one sample by 0.30 eV on average, or 11% of their mean size (HSE06 by 0.31 eV and PBEsol by 0.29 eV), and by 1.1 at most, and had the right sign in 14 of the 14 of 0.2 eV or more. It missed 4 distances between lines of unlike elements by 0.34 eV on average, or 0.16% (HSE06 by 0.26 eV and PBEsol by 0.53 eV), and by 0.5 at most. That met our own marks. It had no case like this one, with such a species on this sort of substrate, so these values' errors may be larger. A transition metal's own line in a compound is less sure: r²SCAN missed 6 measured shifts of Ti, Cr, Fe and Co between gases by 0.45 eV on average, or 18% (HSE06 by 0.30 eV). The scale of Ta and Hf is set in a metallic crystal, and carries over to other materials less well. On such scales r²SCAN's binding energies of gases were off from measurements by -0.1 to +0.1 eV for Sn, -1.2 to -0.3 eV for Ti, -1.1 to -0.3 eV for Cr, +0.3 to +0.4 eV for Fe and +0.2 to +0.9 eV for Co (at most 0.3%), and no other element was tested. A distance between such a line and another element's has that error too, and shifts between like compounds should be surer. On the molecules by which we chose the PAW files, r²SCAN's shifts differed on average from those of all-electron PySCF, whose whole core relaxes, by 0.19 eV for Ta (6%; 3 molecules; 0.07 eV in the final-state part alone), 0.04 eV for N (1%; 8 molecules; 0.02 eV in the final-state part alone), 0.05 eV for C (1%; 10 molecules; 0.03 eV in the final-state part alone), 0.04 eV for Hf (2%; 3 molecules; 0.25 eV in the final-state part alone), 0.03 eV for O (2%; 8 molecules; 0.05 eV in the final-state part alone) and 0.03 eV for F (3%; 8 molecules; 0.01 eV in the final-state part alone). In tests on a few insulators and semiconductors, a line moved by 0.03 eV on average and 0.16 at most with the holes twice as far apart, at the same coverage (21 holes, in PBEsol); by 0.03 eV on average and 0.10 at most with a thicker slab (9 holes, in PBEsol); by 0.01 eV on average and 0.08 at most with a finer k-mesh (15 holes, in PBEsol); by 0.03 eV on average and 0.13 at most with a cutoff of 600 eV and exact projectors (9 holes, in r²SCAN). Between our thin slabs of one compound, the distance of the substrate's own lines from each other varies by up to about 0.4 eV (0.7 in SrTiO₃). No shift of a surface species from a free molecule was checked against measurements, and such a one also has the error of the face's vacuum level. The lines are for this coverage, and include the field of the species in the other cells. In three PBEsol tests outside metals, a quarter of the coverage moved a line by 0.14 to 0.37 eV, or 14 to 27% of the species' change to the vacuum level. A line also depends on its structure: bonds 0.02 Å shorter moved one molecule's Hf 4f by 0.22 eV.", "not_calculated": "The lines of 1 further sort of atom in or beside the species.", "substrate": {"about": "Its own lines are of a hole on one atom near the clean slab's middle, which is only 5 Å under its outermost atoms, moved by their initial-state shifts to the mean of that element's atoms there.", "binding_energy_eV": {"Hf 4f7/2": {"r²SCAN": 23.8, "HSE06": 23.9, "PBEsol": 23.3}, "O 1s": {"r²SCAN": 537.84, "HSE06": 537.95, "PBEsol": 537.83}}, "standard_deviation_of_those_atoms'_levels_in_r²SCAN_eV": {"Hf": 0.08, "O": 0.21}, "electronic_permittivity_in_the_slab's_middle_in_r²SCAN": 4.4, "change_of_the_vacuum_level_from_the_clean_face's_in_r²SCAN_eV": -3.63}, "lines": [{"line": "Ta 4f7/2", "atom": "Ta1", "which_is": "Ta in Ta(NMe2)5, bonded to 5 N", "atoms_like_it_with_itself": 1, "bond_lengths_ang": {"N": [1.94, 1.96, 2.04, 2.08, 2.26]}, "height_over_the_clean_face's_outermost_heavy_atom_ang": 3.6, "binding_energy_eV": {"r²SCAN": 32.86, "HSE06": 32.9, "PBEsol": 32.31}, "shifts": [{"from": "free Ta(NMe2)5's Ta bonded to 5 N", "eV": {"r²SCAN": 3.48, "HSE06": 3.56, "PBEsol": 3.42}, "initial-state_part_in_r²SCAN_eV": 4.14, "final-state_part_in_r²SCAN_eV": -0.66}], "in_r²SCAN": {"bader_charge_without_and_with_the_hole_e": [2.51, 2.22], "species'_gain_of_bader_electrons_with_the_hole": 0.1, "correction_for_the_hole's_images_already_included_eV": 3.22}}, {"line": "N 1s", "atom": "N2", "which_is": "N in Ta(NMe2)5, bonded to 2 C and Ta, and to Hf of the surface", "atoms_like_it_with_itself": 1, "bond_lengths_ang": {"C": [1.48, 1.49], "Ta": [2.26], "surface Hf": [2.28]}, "height_over_the_clean_face's_outermost_heavy_atom_ang": 2.1, "binding_energy_eV": {"r²SCAN": 405.49, "HSE06": 405.68, "PBEsol": 405.56}, "shifts": [{"from": "free Ta(NMe2)5's N bonded to 2 C and Ta (the mean of 5 such atoms, at 402.88 eV in r²SCAN, which lie from 402.74 to 403.32)", "eV": {"r²SCAN": 2.61, "HSE06": 2.74, "PBEsol": 2.51}, "initial-state_part_in_r²SCAN_eV": 3.37, "final-state_part_in_r²SCAN_eV": -0.76}], "in_r²SCAN": {"bader_charge_without_and_with_the_hole_e": [-1.32, -1.22], "species'_gain_of_bader_electrons_with_the_hole": 0.16, "correction_for_the_hole's_images_already_included_eV": 3.09}}, {"line": "N 1s", "atom": "N3", "which_is": "N in Ta(NMe2)5, bonded to 2 C and Ta, and to Hf of the surface", "atoms_like_it_with_itself": 1, "bond_lengths_ang": {"C": [1.49, 1.49], "Ta": [2.08], "surface Hf": [2.36]}, "height_over_the_clean_face's_outermost_heavy_atom_ang": 2.0, "binding_energy_eV": {"r²SCAN": 406.35, "HSE06": 406.52, "PBEsol": 406.41}, "shifts": [{"from": "free Ta(NMe2)5's N bonded to 2 C and Ta (the mean of 5 such atoms, at 402.88 eV in r²SCAN, which lie from 402.74 to 403.32)", "eV": {"r²SCAN": 3.46, "HSE06": 3.58, "PBEsol": 3.35}, "initial-state_part_in_r²SCAN_eV": 4.33, "final-state_part_in_r²SCAN_eV": -0.87}], "in_r²SCAN": {"bader_charge_without_and_with_the_hole_e": [-1.28, -1.2], "species'_gain_of_bader_electrons_with_the_hole": 0.14, "correction_for_the_hole's_images_already_included_eV": 3.1}}, {"line": "C 1s", "atom": "C4", "which_is": "C in Ta(NMe2)5, bonded to 3 H and N", "atoms_like_it_with_itself": 1, "bond_lengths_ang": {"H": [1.09, 1.09, 1.1], "N": [1.49]}, "height_over_the_clean_face's_outermost_heavy_atom_ang": 1.8, "binding_energy_eV": {"r²SCAN": 292.1, "HSE06": 292.21, "PBEsol": 291.99}, "shifts": [{"from": "free Ta(NMe2)5's C bonded to 3 H and N", "eV": {"r²SCAN": 1.43, "HSE06": 1.52, "PBEsol": 1.34}, "initial-state_part_in_r²SCAN_eV": 2.37, "final-state_part_in_r²SCAN_eV": -0.94}], "in_r²SCAN": {"bader_charge_without_and_with_the_hole_e": [0.32, -0.79], "species'_gain_of_bader_electrons_with_the_hole": 0.09, "correction_for_the_hole's_images_already_included_eV": 3.06}}, {"line": "C 1s", "atom": "C5", "which_is": "C in Ta(NMe2)5, bonded to 3 H and N", "atoms_like_it_with_itself": 9, "bond_lengths_ang": {"H": [1.09, 1.1, 1.1], "N": [1.45]}, "height_over_the_clean_face's_outermost_heavy_atom_ang": 5.1, "binding_energy_eV": {"r²SCAN": 293.56, "HSE06": 293.65, "PBEsol": 293.46}, "shifts": [{"from": "free Ta(NMe2)5's C bonded to 3 H and N", "eV": {"r²SCAN": 2.89, "HSE06": 2.96, "PBEsol": 2.81}, "initial-state_part_in_r²SCAN_eV": 3.5, "final-state_part_in_r²SCAN_eV": -0.61}], "in_r²SCAN": {"bader_charge_without_and_with_the_hole_e": [0.33, -0.75], "species'_gain_of_bader_electrons_with_the_hole": 0.09, "range_of_the_like_atoms'_initial-state_shifts_from_this_one_eV": [-0.68, 0.58], "correction_for_the_hole's_images_already_included_eV": 3.31}}, {"line": "N 1s", "atom": "N6", "which_is": "N in Ta(NMe2)5, bonded to 2 C and Ta", "atoms_like_it_with_itself": 1, "bond_lengths_ang": {"C": [1.45, 1.45], "Ta": [2.04]}, "height_over_the_clean_face's_outermost_heavy_atom_ang": 4.9, "binding_energy_eV": {"r²SCAN": 405.85, "HSE06": 405.99, "PBEsol": 405.96}, "shifts": [{"from": "free Ta(NMe2)5's N bonded to 2 C and Ta (the mean of 5 such atoms, at 402.88 eV in r²SCAN, which lie from 402.74 to 403.32)", "eV": {"r²SCAN": 2.97, "HSE06": 3.05, "PBEsol": 2.91}, "initial-state_part_in_r²SCAN_eV": 3.73, "final-state_part_in_r²SCAN_eV": -0.76}], "in_r²SCAN": {"bader_charge_without_and_with_the_hole_e": [-1.24, -1.19], "species'_gain_of_bader_electrons_with_the_hole": 0.1, "correction_for_the_hole's_images_already_included_eV": 3.27}}, {"line": "N 1s", "atom": "N7", "which_is": "N in Ta(NMe2)5, bonded to 2 C and Ta", "atoms_like_it_with_itself": 2, "bond_lengths_ang": {"C": [1.45, 1.46], "Ta": [1.94]}, "height_over_the_clean_face's_outermost_heavy_atom_ang": 4.0, "binding_energy_eV": {"r²SCAN": 406.45, "HSE06": 406.6, "PBEsol": 406.55}, "shifts": [{"from": "free Ta(NMe2)5's N bonded to 2 C and Ta (the mean of 5 such atoms, at 402.88 eV in r²SCAN, which lie from 402.74 to 403.32)", "eV": {"r²SCAN": 3.57, "HSE06": 3.66, "PBEsol": 3.49}, "initial-state_part_in_r²SCAN_eV": 4.36, "final-state_part_in_r²SCAN_eV": -0.79}], "in_r²SCAN": {"bader_charge_without_and_with_the_hole_e": [-1.24, -1.18], "species'_gain_of_bader_electrons_with_the_hole": 0.09, "correction_for_the_hole's_images_already_included_eV": 3.22}}, {"line": "Hf 4f7/2", "atom": "Hf8", "which_is": "surface Hf bonded to 4 F and O, and to 2 N of the species", "atoms_like_it_with_itself": 1, "bond_lengths_ang": {"F": [1.91, 2.09, 2.11, 2.16], "O": [2.12], "species N": [2.28, 2.36]}, "height_over_the_clean_face's_outermost_heavy_atom_ang": 0.4, "binding_energy_eV": {"r²SCAN": 24.55, "HSE06": 24.66, "PBEsol": 24.05}, "shifts": [{"from": "the substrate's own line", "eV": {"r²SCAN": 0.75, "HSE06": 0.76, "PBEsol": 0.75}, "initial-state_part_in_r²SCAN_eV": 0.47, "final-state_part_in_r²SCAN_eV": 0.28}], "in_r²SCAN": {"bader_charge_without_and_with_the_hole_e": [2.69, 2.82], "correction_for_the_hole's_images_already_included_eV": 2.96}}, {"line": "O 1s", "atom": "O9", "which_is": "surface O bonded to 3 Hf", "atoms_like_it_with_itself": 2, "bond_lengths_ang": {"Hf": [2.03, 2.05, 2.1]}, "height_over_the_clean_face's_outermost_heavy_atom_ang": -3.2, "binding_energy_eV": {"r²SCAN": 537.6, "HSE06": 537.73, "PBEsol": 537.58}, "shifts": [{"from": "the substrate's own line", "eV": {"r²SCAN": -0.24, "HSE06": -0.22, "PBEsol": -0.25}, "initial-state_part_in_r²SCAN_eV": -0.23, "final-state_part_in_r²SCAN_eV": -0.01}], "in_r²SCAN": {"bader_charge_without_and_with_the_hole_e": [-1.26, -0.76], "range_of_the_like_atoms'_initial-state_shifts_from_this_one_eV": [0.0, 0.07], "correction_for_the_hole's_images_already_included_eV": 2.6}}, {"line": "F 1s", "atom": "F10", "which_is": "surface F bonded to 2 Hf", "atoms_like_it_with_itself": 3, "bond_lengths_ang": {"Hf": [2.11, 2.14]}, "height_over_the_clean_face's_outermost_heavy_atom_ang": -0.3, "binding_energy_eV": {"r²SCAN": 692.43, "HSE06": 692.45, "PBEsol": 692.29}, "in_r²SCAN": {"bader_charge_without_and_with_the_hole_e": [-0.74, -0.01], "range_of_the_like_atoms'_initial-state_shifts_from_this_one_eV": [-0.08, 0.04], "correction_for_the_hole's_images_already_included_eV": 2.86}}, {"line": "F 1s", "atom": "F11", "which_is": "surface F bonded to 2 Hf", "atoms_like_it_with_itself": 1, "bond_lengths_ang": {"Hf": [2.04, 2.15]}, "height_over_the_clean_face's_outermost_heavy_atom_ang": -1.4, "binding_energy_eV": {"r²SCAN": 693.1, "HSE06": 693.17, "PBEsol": 692.9}, "in_r²SCAN": {"bader_charge_without_and_with_the_hole_e": [-0.73, 0.01], "correction_for_the_hole's_images_already_included_eV": 2.68}}, {"line": "Hf 4f7/2", "atom": "Hf12", "which_is": "surface Hf bonded to 4 O and 4 F", "atoms_like_it_with_itself": 3, "bond_lengths_ang": {"O": [1.98, 2.01, 2.12, 2.26], "F": [2.1, 2.14, 2.29, 2.57]}, "height_over_the_clean_face's_outermost_heavy_atom_ang": -2.4, "doubt": "Its energy was slow to settle, probably as electrons drifted into a level that the hole pulls down. So every functional's value may include some or all of that transfer, and a measured line may be split, or lie higher. ", "binding_energy_eV": {"r²SCAN": 24.53, "HSE06": 24.69, "PBEsol": 23.99}, "shifts": [{"from": "the substrate's own line", "eV": {"r²SCAN": 0.73, "HSE06": 0.8, "PBEsol": 0.69}, "initial-state_part_in_r²SCAN_eV": 0.63, "final-state_part_in_r²SCAN_eV": 0.1}], "in_r²SCAN": {"bader_charge_without_and_with_the_hole_e": [2.71, 2.86], "range_of_the_like_atoms'_initial-state_shifts_from_this_one_eV": [-0.13, 0.08], "correction_for_the_hole's_images_already_included_eV": 2.68}}], "agreement_of_the_functionals": {"shifts_whose_sign_they_agree_on": 10, "shifts_whose_sign_they_disagree_on": 0, "their_mean_span": "0.14 eV, or 6% of the shifts' mean size"}, "clean_face's_top_atoms'_binding_energies_in_r²SCAN_eV": ["F bonded to Hf, 0.0 Å deep: 690.96", "Hf bonded to 5 F and 3 O, 1.8 Å deep: 24.59", "O bonded to 3 Hf, 1.9 Å deep: 538.40", "F bonded to 2 Hf, 0.9 Å deep: 692.22", "F bonded to 3 Hf, 1.4 Å deep: 693.89", "Hf bonded to 5 F and 4 O, 2.1 Å deep: 25.17", "Hf bonded to 3 O and 4 F, 2.2 Å deep: 24.73", "Hf bonded to 3 F and 4 O, 2.7 Å deep: 24.60"], "structure": {"about": "In Å, with z along the outward normal. The atoms with lines are numbered, and the rest of the species and the slab's nearest atoms follow.", "cell_ang": [[11.87, 0.0, 0.0], [-4.945, 11.033, 0.0], [0.0, 0.0, 28.0]], "atoms": ["Ta1 0.00 0.00 0.00", "N2 -0.02 1.67 -1.52", "N3 0.78 -1.00 -1.65", "C4 -1.43 1.98 -1.87", "C5 -0.90 -2.60 1.49", "N6 0.14 -1.61 1.25", "N7 -1.91 0.10 0.33", "Hf8 1.08 0.68 -3.27", "O9 0.46 2.73 -6.85", "F10 2.10 -1.04 -3.93", "F11 1.33 4.57 -5.01", "Hf12 2.19 -0.92 -6.07", "C 2.08 -1.60 -1.24", "C -0.10 -2.11 -2.12", "H 2.73 -0.85 -0.79", "H 1.90 -2.42 -0.53", "H 2.59 -2.01 -2.11", "H -0.32 -2.79 -1.29", "H 0.43 -2.69 -2.88", "H -1.02 -1.73 -2.56", "C 0.60 2.97 -1.19", "H 0.45 3.68 -2.02", "H 1.66 2.88 -1.02", "H 0.12 3.40 -0.30", "H -1.93 1.14 -2.34", "H -1.46 2.80 -2.58", "H -1.99 2.29 -0.98", "C 1.34 -2.01 1.97", "H -1.82 -2.33 0.98", "H -1.10 -2.69 2.56", "H -0.59 -3.59 1.13", "H 1.15 -2.05 3.05", "H 2.16 -1.31 1.79", "H 1.68 -3.00 1.66", "C 2.56 1.40 0.81", "N 1.21 0.98 1.18", "C 0.98 1.16 2.60", "H 2.75 1.27 -0.26", "H 3.30 0.81 1.37", "H 2.72 2.46 1.04", "H 0.85 2.22 2.85", "H 0.10 0.61 2.92", "H 1.83 0.78 3.18", "C -2.49 0.62 1.55", "C -2.91 -0.45 -0.57", "H -1.75 1.14 2.16", "H -3.28 1.34 1.31", "H -2.93 -0.19 2.15", "H -3.49 -1.23 -0.05", "H -3.60 0.33 -0.90", "H -2.47 -0.88 -1.46", "F 2.67 1.28 -2.39", "O 1.44 0.78 -5.36", "O 1.97 -1.80 -7.86", "Hf -0.36 4.52 -6.34", "Hf 2.67 5.82 -5.90", "Hf -0.45 1.09 -6.01", "F -0.64 -0.12 -4.15", "Hf 0.44 2.55 -8.94", "F 4.16 -1.10 -5.36", "O 3.40 0.44 -7.16", "F -0.06 2.25 -4.21", "F -3.30 -0.77 -3.56", "O 0.00 -0.87 -6.65", "F -3.27 2.31 -3.89", "F 0.96 -2.70 -5.33", "F 1.88 -4.42 -3.61", "F -1.80 2.85 -6.04", "O 0.63 6.32 -6.62", "F -1.99 -2.44 -4.74", "O -0.03 4.61 -8.47", "O -0.89 0.97 -8.14", "F 3.21 -3.27 -5.93", "F 3.80 4.00 -6.20", "F -0.46 -4.67 -4.67"]}, "run_times": ["the ground state of a slab in VASP, in PBEsol and then r²SCAN and then HSE06, with its answer to a field (178 atoms): 7,268 s on 16 vCPUs (AMD EPYC).", "a core hole of a slab in VASP, in PBEsol and then r²SCAN and then HSE06, 12 runs (178 atoms): 3,051 to 5,404 s each on 16 vCPUs (AMD EPYC, Intel Xeon)."]}